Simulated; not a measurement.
{"formula": "I", "space_group": "Cmce", "property": "relaxed structure and ground state", "method": {"name": "PBEsol", "program": "dft", "in_general": "The crystal is relaxed with density functional theory in a plane-wave PAW code, using PBEsol, a GGA functional, with spin. DFT starts from a learned potential's guess (PET-MAD or PET-OMat) where that lies near the starting structure, and from the starting structure too where the guess goes far. A few collinear magnetic orders are tried wherever a moment survives, and the relaxation keeps the starting symmetry unless such an order lowers it. All this is at 0 K, for perfectly ordered crystals, without zero-point energy, spin–orbit coupling, a Hubbard U or long-range dispersion forces.", "caveats": ["Spin–orbit coupling, which is left out, may narrow this gap. In our tests on 207 iodides, pooled over methods from PBE and r²SCAN to hybrids and G₀W₀, it took 0.2 eV off the gap in the median, and up to 0.5."]}, "structure": {"cell": {"a": 7.506, "b": 4.389, "c": 9.63}, "sites": [["I", "8f", 0, 0.1735, 0.1228]], "relaxed_in": "PBEsol", "starting_structure": "a measured one from the Crystallography Open Database", "before_relaxation": {"space_group": "Cmce", "cell": {"a": 7.255, "b": 4.795, "c": 9.78}, "sites": [["I", "8f", 0, 0.15, 0.117]]}}, "values": {"volume_Å3_per_atom": 39.66, "density_g_per_cm3": 5.31, "formation_energy_eV_per_atom": 0.0, "band_gap_eV": 0.79, "least_direct_gap_eV": 1.05, "magnetic_order": "none"}, "measured": ["Measured at an unlisted temperature: a = 7.255 Å, b = 4.795 Å and c = 9.780 Å (Harris et al., Journal of the American Chemical Society, 1928; COD 1010091). Cells that old were often given in kX units, and so may be 0.2% too short. The relaxed volume is 6.8% smaller. In the measured cell, the relaxed fractional coordinates put every atom within 0.13 Å of its measured place."], "notes_on_the_results": {"notes": ["Relaxed I: space group Cmce, 4 atoms in the primitive cell, 39.66 Å³ per atom, 5.31 g/cm³", "Neighbours: I has 3 I (1 at 2.81 and 2 at 3.29 Å).", "The strongest bonds, judged by their lengths, form layers, and the shortest contact between those is I–I at 4.35 Å.", "Formation energy: 0.000 eV per atom, from solid I₂ (space group Cmce).", "Magnetism: no moments survive from a start with parallel spins.", "Band gap (PBEsol): 0.79 eV, indirect, from Γ to a point near k = (0.99, 0.13, 0.02). The least direct gap is 1.05 eV, at a point near k = (0.02, 0.1, 0.03). Spin–orbit coupling, which is left out, may narrow this gap. In our tests on 207 iodides, pooled over methods from PBE and r²SCAN to hybrids and G₀W₀, it took 0.2 eV off the gap in the median, and up to 0.5. Here k is in the reciprocal axes of the conventional cell."]}, "run_times": {"this_calculation": ["PBEsol single point (4 atoms, 75 k-points, spin-polarised): 4 s on 4 vCPUs (Intel Xeon).", "PBEsol relaxation, 3 runs (4 atoms): from 18 s (252 k-points, 4 steps) to 60 s (147 k-points, 9 steps) on 4 vCPUs (Intel Xeon), summing to 2.0 min.", "PBEsol single point with band energies, 5 runs (4 atoms, 144 k-points): from 3 s (bands at 8 k-points) to 12 s (bands at 88 k-points) on 4 vCPUs, summing to 40 s.", "Together these used 11 vCPU-minutes."]}}